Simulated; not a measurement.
{"fragment": "CCHCCHCHCC", "formula": "C7H3", "face": "Ru(10-11)", "about": "Part of a network of reactions for the thermal atomic layer deposition of Ru on itself. The slab was cut from the crystal at rev-vdW-DF2's lattice (a = 2.711, c = 4.276 Å), and is 6.5 Å thick, with its lowest 50% of atoms held. In rev-vdW-DF2 its surface energy is 10% above that of the lowest face that was tried, (0001). In rev-vdW-DF2's tests of this slab with Cl, CO and an adatom, a finer k-mesh than the energies' moved an energy of adsorption by up to 0.02 eV (1.0%), a wider cell (where the site was the same) by 0.008 eV (0.4%), and more held layers by 0.09 eV (4.8%), where the percentages are of those energies' mean size.", "method": "Plane-wave PAW DFT. rev-vdW-DF2 made the structures and vibrations, from starts that learned potentials proposed, and r²SCAN+rVV10, optB88-vdW and RPBE are single points on those structures. optB88-vdW is close kin to rev-vdW-DF2, so their agreement shows little, and RPBE has no dispersion, so it binds large fragments too weakly. A star marks what is adsorbed. Each fragment is alone in its cell on a clean face, where a film that grows is crowded and rough. Energies are electronic, with no zero-point energy unless they say so. The slab is Ru56, with its lowest 28 atoms held, in a cell of 0.93 nm² by 22.5 Å, with a dipole correction. Its k-mesh is 2×2 shifted for structures and 3×3 for energies, which are extrapolated from a Gaussian smearing of 0.2 eV. Each energy had a search for lower electronic states. rev-vdW-DF2's also tested for a magnet, and the other methods have spin only where it found one. Free molecules and solids were relaxed in rev-vdW-DF2 too, in cells and meshes of their own, and each method has one cutoff for them and the slab. Atoms count as bonded within 1.22 times the sum of their covalent radii plus 0.1 Å, and hollows of different stacking aren't told apart. Wavenumbers are with the slab held still, so by the reduced mass the stretch of a bond to one of its atoms is too low, by up to about half where that atom is much the lighter.", "search": "The learned potential PET-MAD relaxed 112 starts, which were made by docking it at random sites. It then tried 96 changes to the lowest. Another learned potential relaxed 144 more starts. DFT relaxed 5 of the proposed structures.", "known_errors": ["Against 9 binding energies of H, O and small molecules on Ru, Rh and Ir, derived from measurements, the mean absolute error was 0.33 eV (29% of the mean size) in rev-vdW-DF2, 0.49 (43%) in r²SCAN+rVV10, 0.33 (29%) in optB88-vdW and 0.29 (25%) in RPBE. In rev-vdW-DF2, all of them were too strong. RPBE's error is mostly that of NH₃ and two alkanes, which it binds too weakly or not at all. In rev-vdW-DF2, 7 differences between them of over 0.2 eV (0.61 on average) were 25% off, and 100% had the right sign. So rev-vdW-DF2 missed our pass mark (0.2 eV and 25%, with differences under 50% off and 85% right in sign). Trends between faces are barely tested. No measured case had a halogen, a precursor or a large ligand, or was on Mo or a compound.", "A random 75 early fragments were searched again, about three times as hard and from another seed. In rev-vdW-DF2 that found a state over 0.1 eV lower (3% of a mean formation energy) in 6 of them, by at most 0.8 eV. The larger ones among them had had about 50 to 65 starts on PET-MAD, where later ones have 112."], "first_starts_that_became_something_else_on_PET-MAD": {"cyclo[C(C)CCHCCHCH]*": 3, "CCHCCCHCC* + H*": 1, "cyclo[CCCCHCCHCH]*": 1, "CHCCCHCHCC*": 1}, "formation_energy_eV": {"reaction": "7 CH4(g) → CCHCCHCHCC* + 12.5 H2(g)", "rev-vdW-DF2": 6.08, "r²SCAN+rVV10": 6.84, "optB88-vdW": 6.37, "RPBE": 8.58, "range": "2.50 eV, 36% of their mean size (0.76 eV without RPBE)", "signs": "agree"}, "in_rev-vdW-DF2": {"bonded": "C to 4 Ru; C to 2 Ru (×2); C to 1 Ru (×3); C to 3 Ru", "bonds_to_the_slab_Å": {"C1–Ru(s)": [2.11, 2.13, 2.2, 2.25], "C2–Ru(s)": [2.03, 2.33], "C3–Ru(s)": [2.39], "C5–Ru(s)": [2.27], "C7–Ru(s)": [2.04, 2.2], "C8–Ru(s)": [2.28], "C10–Ru(s)": [1.99, 2.06, 2.07]}, "own_bonds_Å": {"C1–C2": 1.38, "C2–C3": 1.42, "C3–C5": 1.43, "C5–C7": 1.42, "C7–C8": 1.49, "C8–C10": 1.42}, "bader_charge_e": -1.54, "bader_charges_e": {"C1": -0.48, "C2": -0.29, "C3": -0.04, "C5": -0.06, "C7": -0.27, "C8": -0.09, "C10": -0.48}, "work_function_eV": {"clean": 5.2, "with_it": 4.55}, "d_band_centre_of_the_bonded_atoms_when_clean_eV": -1.38, "largest_move_of_a_slab_atom_Å": 0.23, "wavenumbers_cm-1": "190 198 258 279 312 355 376 387 412 427 486 506 534 586 685 780 819 877 894 998 1123 1141 1219 1268 1325 1398 1481 3018 3020 3033", "poses_and_their_eV_above_it_on_the_structures_mesh": [["C to 4 Ru; C to 2 Ru (×2); C to 1 Ru (×3); C to 3 Ru", 0.0], ["C to 4 Ru; C to 2 Ru (×2); C to 1 Ru (×3); C to 3 Ru", 0.12], ["C to 4 Ru; C to 2 Ru (×2); C to 1 Ru; C to 3 Ru", 0.25], ["C to 4 Ru (×2); C to 2 Ru (×2); C to 1 Ru (×3)", 0.44], ["C to 4 Ru (×2); C to 2 Ru (×2); C to 1 Ru", 0.47]], "structure_Å": "C1 0.00 0.00 0.94; C2 1.27 0.28 1.42; C3 2.35 -0.14 2.22; H4 2.21 -1.04 2.82; C5 3.60 0.53 2.39; H6 4.28 0.06 3.12; C7 4.13 1.58 1.61; C8 5.52 2.06 1.79; H9 5.73 2.77 2.60; C10 6.54 1.34 1.12; Ru(s) 1.27 1.39 -0.29; Ru(s) 1.28 -1.31 -0.28; Ru(s) -1.35 -1.36 0.05; Ru(s) 8.36 1.41 0.16; Ru(s) 3.59 -0.02 0.19; Ru(s) 3.50 2.83 0.12; Ru(s) 6.14 2.82 -0.27; Ru(s) 6.16 -0.01 -0.30"}, "run_times": ["a search for a fragment's poses with the learned potential PET-MAD (66 atoms): 456 s on 16 vCPUs (AMD EPYC).", "relaxations with a learned potential, and not DFT (66 atoms): 16 s on one shared H100.", "rev-vdW-DF2 relaxation of a slab, 6 runs (56 to 66 atoms): 27 to 307 s each on 16 vCPUs (AMD EPYC, Intel Xeon).", "rev-vdW-DF2 single point on a slab, with a search for lower electronic states, 3 runs (56 to 66 atoms): 19 to 533 s each on 16 vCPUs (AMD EPYC).", "r²SCAN+rVV10 single point on a slab, with a search for lower electronic states, 2 runs (56 to 66 atoms): 134 to 205 s each on 16 vCPUs (AMD EPYC, Intel Xeon).", "optB88-vdW single point on a slab, with a search for lower electronic states, 2 runs (56 to 66 atoms): 45 to 49 s each on 16 vCPUs (AMD EPYC).", "RPBE single point on a slab, with a search for lower electronic states, 2 runs (56 to 66 atoms): 34 to 65 s each on 16 vCPUs (AMD EPYC, Intel Xeon).", "rev-vdW-DF2 force constants of an adsorbate by finite differences in the DFT code, 2 runs (66 atoms): 294 to 1,110 s each on 16 vCPUs (AMD EPYC, Intel Xeon)."]}